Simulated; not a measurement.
{"formula": "BiCdF6", "space_group": "P-31c", "property": "band gap", "method": {"name": "HSE06, without phonons or spin–orbit coupling, but for the values that name the coupling", "program": "dft", "known_error": "We have no test on such magnets, and in our tests on 44 magnetic insulators of 3d metals HSE06 missed the measured gap by 0.7 eV on average."}, "notes": ["Whether the gap is direct is judged in the zone of the magnetic cell, which is twice as large as the crystal's primitive cell and folds its bands.", "That is with the moments along c, and is only an estimate, since a magnet's band edges may be other states in the two methods.", "The remaining notes are on the crystal's structure and ground state.", "r²SCAN can choose the wrong magnetic order, or give one to a crystal that really has none."], "caution": "The crystal's structure or ground state is in some doubt; see the notes after the results.", "structure": {"cell": {"a": 5.387, "c": 10.511}, "sites": [["Bi", "2b", 0, 0, 0], ["Cd", "2c", "1/3", "2/3", 0.25], ["F", "12i", 0.0222, 0.3294, 0.1209]], "relaxed_in": "r²SCAN", "starting_structure": "a calculated one from the Alexandria database"}, "values": {"band_gap_eV": 0.93, "gap_type": "indirect", "least_direct_gap_eV": 1.05, "band_gap_with_spin_orbit_eV": 0.93, "sizes_of_the_largest_moments_within_atomic_spheres_μB": {"Bi": 0.15, "F": 0.11}}, "ground_state": {"method": "r²SCAN", "program": "dft", "energy_above_hull_meV_per_atom": 73, "band_gap_eV": 0.06, "band_gap_with_spin_orbit_eV": 0.06, "magnetic_order": "antiferromagnetic", "kind_of_order_is_decided_in_this_method": false}, "notes_on_the_results": {"notes": ["Spin–orbit coupling doesn't change the gap in r²SCAN on this structure, and so is taken not to change HSE06's.", "The coupling changes the ground state's gap by at most a third, and on average narrows its direct gaps by under a third of the least one, so the bands are taken not to be inverted by it.", "The remaining notes are on the crystal's structure and ground state.", "The magnetic order is undecided, since the lowest states are too close to rank with confidence.", "The ground state's band edges weren't searched for again with spin–orbit coupling, so its gap with that may be too wide.", "By the formula's charges, its Bi has a partly filled s shell, so in the real crystal those ions may split into two valences, and have no moments. In our tests the lowest forms of BaBiO₃, SrBiO₃ and BiO₂ had two Bi sites and no moments."]}, "run_times": {"this_property": ["HSE06 single point with band energies, 2 runs (32 atoms, 16 k-points, spin-polarised): 88 s (bands at 5 k-points) and 2.1 min (bands at 6 k-points) on 32 vCPUs (Intel Xeon)."]}}